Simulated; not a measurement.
{"formula": "Ag4GeP10", "space_group": "R3m", "property": "orbital make-up of the electronic states", "method": {"name": "r²SCAN, with Löwdin's projections of the states", "program": "our DFT code", "known_error": "In our tests on 61 crystals, our DFT code and VASP agreed within 0.05 eV on a centre and 1 point on a share nine times in ten, but another choice of orbitals often changes a share by 10 to 60% of itself, and typically moves a centre by 0.1 eV, or by 0.3 for an early metal's d and 0.7 for a metal's p."}, "notes": ["Our DFT code projects the states on free atoms' orbitals, made orthogonal by Löwdin's method, and our own script averages over energy, so counts and shares are approximate.", "A shell's centre is the mean energy of the middle 80% of its filled states, over all its element's atoms, and its marks are the means around their 10% and 90% points. Its count includes its share of the bonds, so a formally empty shell has one too.", "Energies are from the Fermi level, and states are counted down to −12 eV, or −17 for Ge 4s, Ge 4p and P 3p. A shell may have gaps between its marks, so its centre is a mean and needn't be a level. Weight in a distant band can pull a mark far out, and the centre too.", "Densities of states are of both spins, and are converged to about 5%, except beside narrow peaks and in dips. Those at the Fermi level are averaged over about 0.1 eV, so beside a steep edge they take in its tail.", "The rest of the states lies in shells that aren't named, such as most elements' outer s, or in no orbital, as between the atoms. Most metals' empty p shells aren't projected on, so their neighbours' counts and shares take in part of that weight."], "values": {"filled_shells": {"Ag 4d": {"electrons_per_atom": 9.8, "centre_eV": -4.75, "lower_mark_eV": -5.9, "upper_mark_eV": -3.1}, "Ge 4s": {"electrons_per_atom": 1.7, "centre_eV": -8.5, "lower_mark_eV": -11.3, "upper_mark_eV": -2.9}, "Ge 4p": {"electrons_per_atom": 2.4, "centre_eV": -3.85, "lower_mark_eV": -8.5, "upper_mark_eV": -1.4}, "P 3p": {"electrons_per_atom": 3.5, "centre_eV": -4.52, "lower_mark_eV": -9.9, "upper_mark_eV": -1.1}}, "states_at_the_fermi_level_per_eV_per_atom": 0.06, "mean_states_per_eV_per_atom_in_ranges_from_the_fermi_level": {"−1.5 to 0 eV": 0.37, "−0.3 to 0 eV": 0.079, "0 to 0.3 eV": 0.051, "0 to 1.5 eV": 0.16}, "shares_at_the_fermi_level_percent": {"P 3p": 61, "Ag 4d": 13, "Ge 4p": 6, "Ge 4s": 4, "the rest": 15}, "states_at_the_fermi_level_per_eV_per_atom_of_its_element": {"Ag 4d": 0.031, "Ge 4s": 0.038, "Ge 4p": 0.053, "P 3p": 0.055}}, "structure": {"cell": {"a": 7.408, "c": 18.651}, "sites": [["Ag", "3a", 0, 0, 0], ["Ag", "9b", 0.1318, 0.8682, 0.4638], ["Ge", "3a", 0, 0, 0.5884], ["P", "3a", 0, 0, 0.1298], ["P", "9b", 0.1583, 0.8417, 0.3274], ["P", "9b", 0.1732, 0.8268, 0.8329], ["P", "9b", 0.1738, 0.8262, 0.9493]], "relaxed_in": "r²SCAN", "starting_structure": "a calculated one, made by putting other elements into a structure from the Materials Project or the Crystallography Open Database and relaxing it with the learned potential PET-OMat"}, "ground_state": {"method": "r²SCAN", "program": "our DFT code", "energy_above_hull_meV_per_atom": 32, "magnetic_order": "none"}, "notes_on_the_results": {"notes": ["Within 1.5 eV of the Fermi level the density of states, per eV and atom and averaged over about 0.1 eV, is highest (0.57) at the lower end of that range. Within 1.5 eV of the Fermi level it is lowest (0.049) at +0.15 eV."]}, "run_times": {"this_property": ["Our DFT code, r²SCAN single point with density of states (15 atoms, 6×6×6 k-mesh, 11×11×11 k-mesh for the density of states): 49 s on 16 vCPUs (AMD EPYC)."]}}